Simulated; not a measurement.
{"formula": "MnCo3Zn2", "space_group": "Cmmm", "property": "magnetic ground state among collinear orders", "method": {"name": "r²SCAN", "program": "dft", "known_error": "On metals of V to Ni other than oxides and halides in our tests, it told rightly whether a magnet has a net moment or is an antiferromagnet in 82 of 96, made strong magnets' net moments 14% too large on average, and gave moments to 13 of 22 that have no magnetic order. Its competing phases and elements may have used any of our builds. Put on one zero, their energies agreed within 0.13 meV per atom in nine of ten, but about one magnetic run in fifty ended in another state."}, "notes": ["The moments are spins alone, and a site's is that within a sphere whose radius is about 0.4 of its atom's shortest bond.", "A label such as Co1 counts that element's sites, in the structure's order.", "Moments that are too large can reverse the polarisation's sign, as they do in iron.", "r²SCAN puts the magnetic metals Cr, Fe and Co too low in energy beside many of their compounds, so one that has been made can seem unstable, most of all where that element is among its competing phases.", "In our tests r²SCAN made most magnetic metals' net moments too large, a few by over half. A weak moment can be several times too large, and even a large one may not be real."], "caution": "Some of these results are doubtful; see the notes after them.", "values": {"magnetic_order": "ferromagnetic", "kind_of_order_is_decided_in_this_method": true, "net_moment_μB_per_formula_unit": 7.43, "magnetisation_T": 1.22, "site_moments_μB": {"Mn": 3.25, "Co1": 1.59, "Co2": 1.55, "Zn1": -0.07, "Zn2": -0.06, "Zn3": -0.06}, "spin_polarisation_at_fermi_level_percent": -45, "list_of_orders": [{"order": "parallel spins", "energy_meV_per_magnetic_atom": 0}, {"order": "spins opposed in none of the Co2–Mn pairs at 2.49 Å, none of the Co1–Mn pairs at 2.50 Å and all of the Co1–Co1 pairs at 2.67 Å", "energy_meV_per_magnetic_atom": 22}, {"order": "spins opposed in 1/4 of the Co2–Mn pairs at 2.49 Å, 1/4 of the Co1–Mn pairs at 2.50 Å and half of the Co1–Co1 pairs at 2.67 Å", "energy_meV_per_magnetic_atom": 31}]}, "structure": {"cell": {"a": 4.141, "b": 12.408, "c": 5.54}, "sites": [["Mn", "4i", 0, 0.1651, 0], ["Co", "4k", 0, 0, 0.2589], ["Co", "8n", 0, 0.3325, 0.2482], ["Zn", "2b", 0.5, 0, 0], ["Zn", "2c", 0.5, 0, 0.5], ["Zn", "4j", 0, 0.1678, 0.5]], "relaxed_in": "r²SCAN", "starting_structure": "a calculated one from the Alexandria database"}, "ground_state": {"method": "r²SCAN", "program": "dft", "energy_above_hull_meV_per_atom": 139}, "notes_on_the_results": {"notes": ["By their coarse meshes of k-points, the list's energies can be several meV off.", "The polarisation is averaged over about 0.1 eV, and is negative since it favours the minority spin.", "This is the lowest state found from 28 collinear starts. The list's distances and energies, per Mn or Co atom, are from rougher runs with fewer k-points, on the structure relaxed from parallel spins. With the two compared states relaxed and with the full k-points, the best other state of this shape lies 8.4 meV per Mn or Co atom higher. One opposed order ends in a cell of another shape, which differs from this one by a strain of up to 9%, and lies 4.4 meV per Mn or Co atom above this state. That isn't a coupling of the spins. An order that turns over less often, as with two layers up and two down, or unevenly, as with one spin in four, lies closer to parallel spins, at +4.4 meV per Mn or Co atom with the full k-points, but isn't counted as the best other state. The list leaves out further states, from +32 up.", "The best other state, which lay at +22 meV per Mn or Co atom in the rougher runs, has relaxed into a structure that differs from the ground state's by a strain of up to 4.8% and shifts of up to 0.04 Å. A start with parallel spins that is relaxed from there reaches no clearly lower form."]}}